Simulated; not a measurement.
{"formula": "Ba3YFe2O8", "space_group": "P-3m1", "property": "orbital make-up of the electronic states", "method": {"name": "r²SCAN+U (U = 2.5 eV on Fe), with Löwdin's projections of the states", "program": "our DFT code", "known_error": "In our tests on eleven compounds of Cr to Ni, VASP's U, which acts on other orbitals than our DFT code's, gave the d states 1 to 9 points more of the valence edge, in one made the lowest empty state another band's, and moved the d states' centre up by up to 0.4 eV and the anion's p down by up to 0.6 in the five where those were compared, while another choice of orbitals often changes a share by 10 to 60% of itself."}, "notes": ["Our DFT code projects the states on free atoms' orbitals, made orthogonal by Löwdin's method, and our own script averages over energy, so counts and shares are approximate.", "A shell's centre is the mean energy of the middle 80% of its filled states, over all its element's atoms, and its marks are the means around their 10% and 90% points. Its count includes its share of the bonds, so a formally empty shell has one too.", "What a shell has below the lowest energy that is counted, as in the 2s bands of N, O and F, is left out, so its count can be short.", "Energies are from the Fermi level, and states are counted down to −12 eV, or −17 for Ba 5p. A shell may have gaps between its marks, so its centre is a mean and needn't be a level. Weight in a distant band can pull a mark far out, and the centre too.", "The U lowers the filled states of the shell that it acts on and raises the empty ones, so these figures depend on its size.", "Densities of states are of both spins, and are converged to about 5%, except beside narrow peaks and in dips. Those at the Fermi level are averaged over about 0.1 eV, so beside a steep edge they take in its tail.", "The rest of the states lies in shells that aren't named, such as most elements' outer s, or in no orbital, as between the atoms. Most metals' empty p shells aren't projected on, so their neighbours' counts and shares take in part of that weight.", "The empty d shell of Ba is projected on for the shares, and not for the counts.", "The d shells of Ba and Y are wide enough to take in part of the neighbours' states, so their weight in the filled states and at the Fermi level can be too high.", "These states are calculated without spin–orbit coupling, which would split Ba 5p.", "The remaining notes are on the crystal's structure and ground state.", "r²SCAN+U can choose the wrong magnetic order, or give one to a crystal that really has none."], "caution": "The crystal's structure or ground state is in some doubt; see the notes after the results.", "structure": {"cell": {"a": 5.952, "c": 7.536}, "sites": [["Ba", "1a", 0, 0, 0], ["Ba", "2d", "1/3", "2/3", 0.3442], ["Y", "1b", 0, 0, 0.5], ["Fe", "2d", "1/3", "2/3", 0.7875], ["O", "2d", "1/3", "2/3", 0.0231], ["O", "6i", 0.1698, 0.8302, 0.6824]], "relaxed_in": "r²SCAN+U (U = 2.5 eV on Fe)", "starting_structure": "a calculated one from the Alexandria database"}, "values": {"filled_shells": {"Ba 5p": {"electrons_per_atom": 5.9, "centre_eV": -11.41, "lower_mark_eV": -11.8, "upper_mark_eV": -10.7}, "Y 4d": {"electrons_per_atom": 1.3, "centre_eV": -3.08, "lower_mark_eV": -6.8, "upper_mark_eV": -1.3}, "Fe 3d": {"electrons_per_atom": 5.7, "centre_eV": -4.97, "lower_mark_eV": -6.1, "upper_mark_eV": -1.1}, "O 2p": {"electrons_per_atom": 5.2, "centre_eV": -2.22, "lower_mark_eV": -4.3, "upper_mark_eV": -0.7}}, "states_at_the_fermi_level_per_eV_per_atom": 0.7, "mean_states_per_eV_per_atom_in_ranges_from_the_fermi_level": {"−1.5 to 0 eV": 0.69, "−0.3 to 0 eV": 0.57, "0 to 0.3 eV": 0.24, "0 to 1.5 eV": 0.048}, "shares_at_the_fermi_level_percent": {"O 2p": 75, "Fe 3d": 19, "Ba 5d": 2, "the rest": 4}, "states_at_the_fermi_level_per_eV_per_atom_of_its_element": {"Ba 5d": 0.058, "Y 4d": 0.035, "Fe 3d": 0.92, "O 2p": 0.92}}, "ground_state": {"method": "r²SCAN+U", "program": "our DFT code", "energy_above_hull_meV_per_atom": 84, "magnetic_order": "ferromagnetic", "kind_of_order_is_decided_in_this_method": false}, "notes_on_the_results": {"notes": ["Within 1.5 eV of the Fermi level the density of states, per eV and atom and averaged over about 0.1 eV, is highest (1.26) at −1.45 eV. Within 1.5 eV of the Fermi level it is lowest (0.000) at +1.45 eV.", "The remaining notes are on the crystal's structure and ground state.", "The magnetic order is undecided, since the lowest states are too close to rank with confidence.", "The gap depends on the order: in r²SCAN+U and on the same k-points, another state, with opposed spins and no net moment, has a gap of 0.26 eV.", "The Fe ions lie on a symmetry axis and, by a rough count from the net moment, may have their d level partly filled. Uniform strains that split it led to no clearly lower state, but no run started from a Jahn–Teller distortion that alternates from ion to ion. So r²SCAN+U could have missed a gap that needs such a distortion, or an order of the orbitals or charges.", "The electrons with a U may settle in several states, and this is the lowest that a search found in this cell.", "The ground state's Fermi level lies about 0.1 eV below a gap of about 2.6 eV, with 1 hole between them for every 14 atoms.", "The crystal comes out as a metal with its U, which suits insulators: a U favours moments, and an order of charges or orbitals that would open a gap can be missed."]}, "run_times": {"this_property": ["Our DFT code, r²SCAN+U single point with density of states, 2 runs (14 atoms, 245 k-points, 1,521-point k-mesh for the density of states, spin-polarised): 45 to 93 s each on 16 vCPUs.", "Of these, the runs added for the analysis of the shells (methods run: r²SCAN+U) used 25 vCPU-minutes.", "Of these, the runs added for the analysis of the Fermi level (methods run: r²SCAN+U) used 12 vCPU-minutes.", "A calculation may also rest on runs that weren't added for it."]}}